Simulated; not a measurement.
{"formula": "RbK(OH)Cl", "space_group": "P2_1/m", "property": "orbital make-up of the electronic states", "method": {"name": "r²SCAN, with Löwdin's projections of the states", "program": "our DFT code", "known_error": "In our tests on 61 crystals, our DFT code and VASP agreed within 0.05 eV on a centre and 1 point on a share nine times in ten, but another choice of orbitals often changes a share by 10 to 60% of itself, and typically moves a centre by 0.1 eV, or by 0.3 for an early metal's d and 0.7 for a metal's p."}, "notes": ["Our DFT code projects the states on free atoms' orbitals, made orthogonal by Löwdin's method, and our own script averages over energy, so counts and shares are approximate.", "A shell's centre is the mean energy of the middle 80% of its filled states, over all its element's atoms, and its marks are the means around their 10% and 90% points. Its count includes its share of the bonds, so a formally empty shell has one too.", "What a shell has below the lowest energy that is counted, as in the 2s bands of N, O and F, is left out, so its count can be short.", "Energies are from the valence-band top, and states are counted down to −12 eV, or −17 for Rb 4p and K 3p. A shell may have gaps between its marks, so its centre is a mean and needn't be a level. Weight in a distant band can pull a mark far out, and the centre too.", "The shares of the highest filled and the lowest empty state are means over any states that are degenerate with them. Those within 0.3 eV can differ, since a flatter band nearby can outweigh that state.", "These states are calculated without spin–orbit coupling, which would split Rb 4p.", "The remaining notes are on the crystal's structure and ground state.", "The gap in r²SCAN is typically 20 to 30% too narrow, by our tests."], "caution": "Some of these results are doubtful; see the notes after them.", "structure": {"cell": {"a": 6.412, "b": 4.323, "c": 8.399, "beta": 106.09}, "sites": [["Rb", "2e", 0.2298, 0.25, 0.4534], ["K", "2e", 0.2106, 0.25, 0.8863], ["O", "2e", 0.7979, 0.25, 0.3234], ["H", "2e", 0.6432, 0.25, 0.2735], ["Cl", "2e", 0.6892, 0.25, 0.8242]], "relaxed_in": "r²SCAN", "starting_structure": "a calculated one from the Open Quantum Materials Database"}, "values": {"filled_shells": {"Rb 4p": {"electrons_per_atom": 6.0, "centre_eV": -9.11, "lower_mark_eV": -9.4, "upper_mark_eV": -8.9}, "K 3p": {"electrons_per_atom": 6.0, "centre_eV": -11.85, "lower_mark_eV": -12.0, "upper_mark_eV": -11.8}, "O 2p": {"electrons_per_atom": 5.2, "centre_eV": -0.92, "lower_mark_eV": -3.8, "upper_mark_eV": 0.0}, "H 1s": {"electrons_per_atom": 0.3, "centre_eV": -3.77, "lower_mark_eV": -3.9, "upper_mark_eV": -3.7}, "Cl 3p": {"electrons_per_atom": 5.8, "centre_eV": -1.55, "lower_mark_eV": -1.8, "upper_mark_eV": -1.3}}, "shares_within_0.3_eV_of_the_valence_band_top_percent": {"O 2p": 93, "Cl 3p": 2, "the rest": 5}, "shares_within_0.3_eV_of_the_conduction_band_bottom_percent": {"H 1s": 3, "O 2p": 1, "Cl 3p": 1, "the rest": 95}, "shares_of_the_highest_filled_state_percent": {"O 2p": 95, "Cl 3p": 1, "the rest": 4}, "shares_of_the_lowest_empty_state_percent": {"H 1s": 2, "O 2p": 1, "the rest": 97}}, "ground_state": {"method": "r²SCAN", "program": "our DFT code", "energy_above_hull_meV_per_atom": 19, "magnetic_order": "none"}, "notes_on_the_results": {"notes": ["The highest energy at which Rb 4p holds most of the states is −8.86 eV, and the next band begins 5.00 eV above that. The highest energy at which K 3p holds most of the states is −11.76 eV, and the next band begins 2.20 eV above that.", "The rest of the states lies in shells that aren't named, such as most elements' outer s, or in no orbital, as between the atoms. At the conduction-band bottom it is so large that the named shells are a poor description. Most metals' empty p shells aren't projected on, so their neighbours' counts and shares take in part of that weight."]}, "run_times": {"this_property": ["Our DFT code, r²SCAN single point with density of states (10 atoms, 72 k-points, 819-point k-mesh for the density of states): 10 s on 16 vCPUs (Intel Xeon)."]}}